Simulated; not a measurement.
{"step": "RhCl(CO)2* → Rh(CO)2* + Cl*", "covered_by": "Al*, 12 in the cell, or 11.9 a nm²", "face": "Rh(111)", "about": "Part of a network of reactions for the thermal atomic layer deposition of Rh on itself. The slab was cut from the crystal at rev-vdW-DF2's lattice (a = 3.811 Å), and is 6.6 Å thick, with its lowest 50% of atoms held. In rev-vdW-DF2's tests of this slab with Cl, CO and an adatom, a finer k-mesh than the energies' moved an energy of adsorption by up to 0.01 eV (0.6%), a wider cell (where the site was the same) by 0.04 eV (2.1%), and more held layers by 0.06 eV (3.0%), where the percentages are of those energies' mean size. The clean slab has no moment in rev-vdW-DF2, but r²SCAN+rVV10 has a magnetic state that is 3 meV an atom lower, which isn't used.", "method": "Plane-wave PAW DFT in our DFT code. rev-vdW-DF2 made the structures and vibrations, from starts that learned potentials proposed, and r²SCAN+rVV10, optB88-vdW and RPBE are single points on those structures. optB88-vdW is close kin to rev-vdW-DF2, so their agreement shows little. RPBE has no dispersion, so it binds large fragments too weakly, to the slab and to each other. A star marks what is adsorbed. Energies are electronic, with no zero-point energy unless they say so. PET-MAD ran with D3 dispersion. The slab is Rh64, with its lowest 32 atoms held, in a cell of 1.01 nm² by 25 Å, with a dipole correction. Its k-mesh is 2×2 shifted for structures and 3×3 shifted for energies, which are extrapolated from a Gaussian smearing of 0.2 eV. Each energy had a search for lower electronic states. rev-vdW-DF2's also tested for a magnet, and the other methods have spin only where it found one. In a bond or a structure the slab's atoms are marked (s) and the layer's (l), and z is from the slab's highest atom under the layer alone. Atoms count as bonded within 1.22 times the sum of their covalent radii plus 0.1 Å, and hollows of different stacking aren't told apart. Wavenumbers are with the slab held still, so by the reduced mass the stretch of a bond to one of its atoms is too low, by up to about half where that atom is much the lighter. The layer is held still too, so the stretch of a heavy atom's bond to one of its light atoms can be several times too low. The layer serves as the surface. Its atoms stay near their places in the lowest arrangement found in which all touch the slab, and none of the slab's moves by over about 1.8 Å. Each energy is taken against that layer alone. Whatever the equation names is added to the whole layer. Whether such a layer would form, or last at a process's temperature, isn't tested here. Each reactant and product is at its lowest found, in a cell of its own with the whole layer.", "the_layer_alone_in_rev-vdW-DF2": {"copies_by_their_bonds": {"Al to 3 Rh": 12}, "contacts_of_bonding_length_between_copies": {"Al–Al": 27}}, "search": "The learned potential PET-MAD began 18 scans and 40 guesses with the bonds half made, and refined the lowest. DFT tried 2 of its lowest paths, and a lower one may exist. Moves between sites are taken to be faster than the step.", "known_errors": ["Against 15 barriers of small molecules on Ru, Rh, Ir and NiAl, derived from measurements (three are those of functionals that match molecular beams, one of them RPBE), the mean absolute error was 0.41 eV (46% of the mean size) in rev-vdW-DF2, 0.50 (55%) in r²SCAN+rVV10, 0.35 (39%) in optB88-vdW and 0.16 (18%) in RPBE. On average rev-vdW-DF2 put the 7 from the gas 0.56 eV (77%) too low, the 5 splittings on the surface 0.29 eV (31%) too low and the 3 recombinations 0.28 eV (22%) too high. In rev-vdW-DF2, 29 differences between them of over 0.2 eV (0.87 on average) were 58% off, and 86% had the right sign. So rev-vdW-DF2 missed our pass mark (0.2 eV and 25%, with differences under 50% off and 85% right in sign). RPBE met it. Trends between faces are barely tested. No measured case had a halogen, a precursor or a large ligand, or was on Mo or a silicide.", "In all 26 whole reactions that were checked against tabulated enthalpies (of metal halides, carbonyls and RuO₄), all four methods put the way from the gaseous precursor to the film too far uphill, by a mean 1.6 to 1.9 eV a molecule (47% to 57% of the mean size). Their spread doesn't show this error, and how it's shared among the steps is unknown.", "That check is of clean faces. Among spectators only two values were checked, water's binding among O on Ru and CO's barrier to burning among O on Rh (with 0.44 of a layer, against the measured 0.5), and the mean absolute error was 0.18 eV (20% of the mean size) in rev-vdW-DF2, 0.33 (37%) in r²SCAN+rVV10, 0.18 (21%) in optB88-vdW and 0.27 (30%) in RPBE. These are too few for a pass.", "A lower arrangement may exist. A fragment that is no step's reactant has seldom had such a start.", "Of 161 random states and tops on covered faces, a search twice as long from another seed found one lower by over 0.1 eV for 29 (18%), by 1.12 eV at most, and only a higher one for 25. It found one for 1 of the 2 that had none.", "In 14 random cases with no spin in the narrower cells, VASP's r²SCAN+rVV10 gave the saddles' heights over their two ends within 0.008 eV of this program's on average (1.0% of their mean size), and 0.04 eV at worst."], "outcome": "The top is a saddle that was converged on DFT's forces, with a negative curvature along its mode. DFT relaxations from its two sides gave the structures before and after it. Those could stop at 0.05 eV/Å, so either may be a shelf and no true minimum.", "top_above_the_reactants_eV": {"covered": {"rev-vdW-DF2": 0.05, "r²SCAN+rVV10": 0.04, "optB88-vdW": 0.07, "RPBE": 0.0, "range": "0.07 eV, of values near zero (0.03 eV without RPBE)"}, "clean": {"rev-vdW-DF2": 0.23, "r²SCAN+rVV10": 0.25, "optB88-vdW": 0.24, "RPBE": 0.19}}, "top_above_the_free_molecule_eV": {"covered": {"rev-vdW-DF2": -4.07, "r²SCAN+rVV10": -4.39, "optB88-vdW": -4.17, "RPBE": -3.05, "range": "1.34 eV, 34% of their mean size (0.32 eV without RPBE)", "signs": "agree"}, "clean": {"rev-vdW-DF2": -3.34, "r²SCAN+rVV10": -3.88, "optB88-vdW": -3.3, "RPBE": -1.73}}, "rise_of_the_top_from_the_clean_face_eV": {"rev-vdW-DF2": -0.73, "r²SCAN+rVV10": -0.51, "optB88-vdW": -0.87, "RPBE": -1.32, "range": "0.81 eV, 94% of their mean size (0.36 eV without RPBE)", "signs": "agree"}, "rates": {"about": "By transition-state theory, at kT/h over the highest in free energy of the top and the two sides, with no tunnelling, diffusion or count of equivalent paths. Where two fragments meet, a constant is per site, and is to be multiplied by both coverages. The adsorbate's atoms vibrate harmonically on a rigid slab, with imaginary modes and those under 50 cm⁻¹ raised to that, which understates the entropy of what is loosely bound. They leave out the layer's own vibrations and the entropy of its arrangements. The products apart have no energy here, so no rise to them is counted.", "°C": [200, 300, 400], "forward": {"rev-vdW-DF2_zero_point_change_to_the_top_eV": -0.01, "rev-vdW-DF2_prefactor_over_the_top_at_300_°C_per_s": "3.0e+12", "log10_rate_constant_per_s": {"rev-vdW-DF2": [12.1, 12.1, 12.2], "r²SCAN+rVV10": [12.1, 12.2, 12.3], "optB88-vdW": [11.8, 11.9, 12.0], "RPBE": [12.5, 12.5, 12.5], "range": [0.7, 0.6, 0.5], "range_without_RPBE": [0.3, 0.3, 0.3]}}, "from_the_gas": {"about": "Of an ideal gas that is trapped at every collision, and then either leaves or takes this step, on 15 sites a nm².", "collisions_per_site_and_s_at_10_Pa": [5800.0, 5300.0, 4900.0], "log10_chance_per_collision": {"rev-vdW-DF2": [0.0, 0.0, 0.0], "r²SCAN+rVV10": [0.0, 0.0, 0.0], "optB88-vdW": [0.0, 0.0, 0.0], "RPBE": [0.0, 0.0, 0.0], "range": [0.0, 0.0, 0.0], "range_without_RPBE": [0.0, 0.0, 0.0]}}}, "in_rev-vdW-DF2": {"apart": {"RhCl(CO)2*": "Rh to 3 Al; Cl to 1 Al"}, "along_the_path": {"before": {"eV_against_the_top_on_the_structures_mesh": 0.0, "parting_Rh1–Cl6_Å": 2.78, "bonded": "Rh to 4 Al; Cl to 1 Al"}, "top": {"eV_against_the_top_on_the_structures_mesh": 0.0, "parting_Rh1–Cl6_Å": 2.97, "bonded": "Rh to 4 Al; Cl to 1 Al"}, "after": {"eV_against_the_top_on_the_structures_mesh": -0.41, "parting_Rh1–Cl6_Å": 5.13, "bonded": "Rh to 4 Al; Cl to 1 Al"}}, "at_the_top": {"bonds_to_the_slab_Å": {"Rh1–Al(l)": [2.48, 2.62, 2.66, 2.77], "Cl6–Al(l)": [2.24]}, "own_bonds_Å": {"Rh1–C2": 1.91, "C2–O3": 1.15, "Rh1–C4": 1.93, "C4–O5": 1.15}, "bader_charge_e": -2.16, "bader_charges_e": {"Rh1": -0.98, "C2": 0.91, "O3": -1.11, "C4": 0.92, "O5": -1.11, "Cl6": -0.79}, "work_function_eV": {"the_layer_alone": 4.6, "with_it": 4.93}, "wavenumbers_cm-1": "40i 33 46 50 56 75 94 104 139 255 314 343 388 419 433 474 1975 2001", "structure_Å": "Rh1 0.00 0.00 3.61; C2 1.28 1.02 4.60; O3 1.97 1.71 5.22; C4 -1.56 -0.01 4.74; O5 -2.46 0.06 5.46; Cl6 0.79 -2.83 4.09; Al(l) -1.89 -0.77 1.90; Al(l) 0.51 -2.17 1.97; Al(l) 1.95 0.24 1.88; Al(l) -0.52 1.69 1.88"}}, "doubts": ["Some of these results are doubtful; see the notes after them."], "notes_on_the_results": {"doubts": ["In rev-vdW-DF2 1 of 3 starts of RhCl(CO)2* didn't stay as they were. The lowest of those became Rh(CO)2* + Cl*, 0.35 eV below the given state, which may be short-lived.", "On PET-MAD 62 of 112 starts of RhCl(CO)2* broke up, so it may split as it lands. Its state is only the lowest that stayed whole."]}, "run_times": ["a search for a fragment's layers with the learned potential PET-MAD (84 atoms): 578 s on 16 vCPUs (AMD EPYC).", "anneals by molecular dynamics, and relaxations with a learned potential, and not DFT (76 atoms): 73 s on one shared H100.", "relaxations with a learned potential, and not DFT (76 atoms): 1 s on one shared H100.", "rev-vdW-DF2 relaxation of a slab in our DFT code, 4 runs (76 atoms): 26 to 37 s each on 16 vCPUs (AMD EPYC).", "rev-vdW-DF2 single point on a slab in our DFT code, with a search for lower electronic states, 4 runs (76 to 82 atoms): 24 to 756 s each on 16 vCPUs (AMD EPYC, Intel Xeon).", "a search for a fragment's poses with the learned potential PET-MAD (82 atoms): 1,287 s on 16 vCPUs (AMD EPYC).", "a search for a step's saddles with the learned potential PET-MAD, 2 runs (82 atoms): 902 to 1,116 s each on 16 vCPUs (Intel Xeon).", "rev-vdW-DF2 search for a saddle and its ends in our DFT code, with the learned potential PET-MAD choosing the steps (82 atoms): 998 s on 16 vCPUs (AMD EPYC).", "r²SCAN+rVV10 single point on a slab in our DFT code, with a search for lower electronic states, 2 runs (76 to 82 atoms): 145 to 311 s each on 16 vCPUs (AMD EPYC, Intel Xeon).", "optB88-vdW single point on a slab in our DFT code, with a search for lower electronic states, 2 runs (76 to 82 atoms): 70 to 221 s each on 16 vCPUs (Intel Xeon).", "RPBE single point on a slab in our DFT code, with a search for lower electronic states, 2 runs (76 to 82 atoms): 44 to 59 s each on 16 vCPUs (AMD EPYC, Intel Xeon).", "rev-vdW-DF2 force constants of an adsorbate by finite differences in our DFT code (82 atoms): 566 s on 16 vCPUs (AMD EPYC)."]}